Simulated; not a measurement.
{"formula": "BaLaNiNbO6", "space_group": "P1", "property": "orbital make-up of the electronic states", "method": {"name": "r²SCAN+U (U = 2.4 eV on Ni), with Löwdin's projections of the states", "program": "our DFT code", "known_error": "In our tests on eleven compounds of Cr to Ni, VASP's U, which acts on other orbitals than our DFT code's, gave the d states 1 to 9 points more of the valence edge, in one made the lowest empty state another band's, and moved the d states' centre up by up to 0.4 eV and the anion's p down by up to 0.6 in the five where those were compared, while another choice of orbitals often changes a share by 10 to 60% of itself."}, "notes": ["Our DFT code projects the states on free atoms' orbitals, made orthogonal by Löwdin's method, and our own script averages over energy, so counts and shares are approximate.", "A shell's centre is the mean energy of the middle 80% of its filled states, over all its element's atoms, and its marks are the means around their 10% and 90% points. Its count includes its share of the bonds, so a formally empty shell has one too.", "What a shell has below the lowest energy that is counted, as in the 2s bands of N, O and F, is left out, so its count can be short.", "Energies are from the valence-band top, and states are counted down to −12 eV, or −17 for Ba 5p. A shell may have gaps between its marks, so its centre is a mean and needn't be a level. Weight in a distant band can pull a mark far out, and the centre too.", "The U lowers the filled states of the shell that it acts on and raises the empty ones, so these figures depend on its size.", "The shares of the highest filled and the lowest empty state are means over any states that are degenerate with them. Those within 0.3 eV can differ, since a flatter band nearby can outweigh that state.", "The rest of the states lies in shells that aren't named, such as most elements' outer s, or in no orbital, as between the atoms. Most metals' empty p shells aren't projected on, so their neighbours' counts and shares take in part of that weight.", "The empty d shell of Ba is projected on for the shares, and not for the counts.", "The d shells of Ba and La are wide enough to take in part of the neighbours' states, so their weight in the filled states can be too high.", "The f shell of La is empty in the free atom, so its count is mixed in from other states, and its weight in the filled states depends much on the projection.", "r²SCAN puts the empty f levels of La too low, so their share of the lowest empty states can be too high.", "These states are calculated without spin–orbit coupling, which would split Ba 5p.", "The remaining notes are on the crystal's structure and ground state.", "In our tests on oxides of divalent Mn or Ni, the gap in r²SCAN with a U was mostly too narrow, by up to 1.8 eV.", "r²SCAN+U can choose the wrong magnetic order, or give one to a crystal that really has none."], "values": {"filled_shells": {"Ba 5p": {"electrons_per_atom": 5.9, "centre_eV": -10.14, "lower_mark_eV": -10.4, "upper_mark_eV": -7.9}, "La 5d": {"electrons_per_atom": 1.1, "centre_eV": -2.69, "lower_mark_eV": -4.6, "upper_mark_eV": -0.9}, "La 4f": {"electrons_per_atom": 0.2, "centre_eV": -1.76, "lower_mark_eV": -3.7, "upper_mark_eV": -0.5}, "Ni 3d": {"electrons_per_atom": 8.2, "centre_eV": -2.37, "lower_mark_eV": -4.8, "upper_mark_eV": -0.4}, "Nb 4d": {"electrons_per_atom": 2.6, "centre_eV": -3.57, "lower_mark_eV": -4.9, "upper_mark_eV": -2.0}, "O 2p": {"electrons_per_atom": 5.0, "centre_eV": -2.11, "lower_mark_eV": -4.3, "upper_mark_eV": -0.5}}, "shares_within_0.3_eV_of_the_valence_band_top_percent": {"O 2p": 73, "Ni 3d": 21, "Nb 4d": 1, "La 5d": 1, "the rest": 4}, "shares_within_0.3_eV_of_the_conduction_band_bottom_percent": {"Nb 4d": 52, "O 2p": 15, "Ni 3d": 11, "La 4f": 8, "La 5d": 8, "Ba 5d": 2, "the rest": 4}, "shares_of_the_highest_filled_state_percent": {"O 2p": 69, "Ni 3d": 25, "La 5d": 1, "Nb 4d": 1, "La 4f": 1, "the rest": 3}, "shares_of_the_lowest_empty_state_percent": {"Nb 4d": 52, "Ni 3d": 18, "O 2p": 11, "La 5d": 8, "La 4f": 6, "Ba 5d": 2, "the rest": 2}}, "structure": {"cell": {"a": 5.667, "b": 5.668, "c": 5.694, "alpha": 119.7, "beta": 119.65, "gamma": 90.23}, "sites": [["Ba", "1a", 0, 0, 0], ["La", "1a", 0.4906, 0.5101, 0.9978], ["Ni", "1a", 0.7501, 0.2487, 0.4991], ["Nb", "1a", 0.2512, 0.7495, 0.4993], ["O", "1a", 0.0402, 0.5143, 0.0107], ["O", "1a", 0.066, 0.0486, 0.5304], ["O", "1a", 0.4665, 0.4753, 0.5333], ["O", "1a", 0.4795, 0.9612, 0.9874], ["O", "1a", 0.5354, 0.9542, 0.503], ["O", "1a", 0.9249, 0.5177, 0.4293]], "relaxed_in": "r²SCAN+U (U = 2.4 eV on Ni)", "starting_structure": "a calculated one from the Alexandria database"}, "ground_state": {"method": "r²SCAN+U", "program": "our DFT code", "energy_above_hull_meV_per_atom": 30, "magnetic_order": "antiferromagnetic"}, "notes_on_the_results": {"notes": ["The highest energy at which Ba 5p holds most of the states is −9.80 eV, and the next band begins 4.40 eV above that."]}, "run_times": {"this_property": ["Our DFT code, r²SCAN+U single point with density of states, 2 runs (20 atoms, 75 k-points, 864-point k-mesh for the density of states, spin-polarised): 5.4 to 6.2 min each on 16 vCPUs (AMD EPYC).", "Of these, the runs added for the analysis of the shells (methods run: r²SCAN+U) used 99 vCPU-minutes.", "Of these, the runs added for the analysis of the band edges (methods run: r²SCAN+U) used 87 vCPU-minutes.", "A calculation may also rest on runs that weren't added for it."]}}